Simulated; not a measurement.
{"formula": "Mg3TeO6", "space_group": "R3", "property": "refractive index and optical absorption", "method": {"name": "r²SCAN by independent particles, moved to HSE06's gap, without excitons, local fields, phonons or spin–orbit coupling", "program": "dft", "known_error": "In our tests on 54 crystals with direct gaps over 1.2 eV, it missed the refractive index measured below the gap by 3% on average, while Abbe numbers were about a quarter too high, and absorption near the edge was often only half the measured."}, "notes": ["If p, d or f levels of Te form a band edge, spin–orbit coupling mixes them, which can shrink the spread between polarisations.", "The remaining notes are on the crystal's structure and ground state.", "The gap in r²SCAN is typically 20 to 30% too narrow, by our tests."], "caution": "The crystal's structure or ground state is in some doubt; see the notes after the results.", "values": {"refractive_index_at_long_wavelengths": 1.77, "electronic_permittivity": 3.15, "refractive_index_at_589_nm": 1.8, "refractive_index_at_589_nm_by_polarisation": {"across c": 1.8, "along c": 1.79}, "birefringence_at_long_wavelengths": 0.007, "birefringence_at_589_nm": 0.007, "abbe_number": 49, "onset_of_direct_absorption_at_1_per_μm_eV": 5.2, "onset_above_band_gap_eV": 0.16, "onset_of_direct_absorption_at_10_per_μm_eV": 5.76, "direct_absorption_at_589_nm_per_μm": 0, "efficiency_of_an_ideal_solar_cell_0.5_μm_thick_by_direct_absorption_percent": 0.0}, "structure": {"cell": {"a": 5.146, "c": 13.839}, "sites": [["Mg", "3a", 0, 0, 0], ["Mg", "3a", 0, 0, 0.2104], ["Mg", "3a", 0, 0, 0.4938], ["Te", "3a", 0, 0, 0.6991], ["O", "9b", 0.0352, 0.6983, 0.7698], ["O", "9b", 0.0451, 0.372, 0.2761]], "relaxed_in": "r²SCAN", "starting_structure": "a calculated one from the Open Quantum Materials Database"}, "ground_state": {"method": "r²SCAN", "program": "dft", "energy_above_hull_meV_per_atom": 10, "magnetic_order": "none"}, "notes_on_the_results": {"notes": ["Every transition is moved up by 1.11 eV, which makes the least direct gap 5.15 eV, as in HSE06. The band gap in HSE06 is 5.04 eV, and without phonons nothing is absorbed between the two.", "The transition across r²SCAN's least direct gap, at Γ, is allowed: its Kane energy 2|p|²/m is 1.04 eV, as a mean over polarisations (1.6 across c and 0.00 along c). That is summed over the 2 transitions within about 0.03 eV of the lowest. Another strong transition lies only 0.14 eV higher, and isn't counted.", "Some polarisation reaches 1 per μm at 5.18 eV, and at 5.26 eV all of them do, a spread of 0.09 eV. By axis, it is first reached at 5.18 eV across c and 5.26 eV along c.", "Up to 12 eV, the mean ε₂, smoothed by 0.1 eV, has peaks of 1.7 at 7.0 eV and 7.1 at 11.1 eV.", "The onsets share the error of HSE06's gap. In our tests on crystals other than halides to which it gave 4 to 6 eV, HSE06 missed 14 measured band gaps by 0.4 eV on average, nearly always too narrow, and 28 edges of absorption by as much, either way.", "The remaining notes are on the crystal's structure and ground state.", "The crystal lies 10 meV per atom above another structure of this formula, one from the Materials Project in space group R-3."]}, "run_times": {"this_property": ["HSE06 single point with band energies (10 atoms, 4×4×4 k-mesh, bands at 2 k-points): 16 s on 16 vCPUs (AMD EPYC).", "r²SCAN single point with independent-particle optics (10 atoms, 196 k-points, 67 bands, k·p interpolation between the k-points): 30 s on 4 vCPUs (AMD EPYC).", "r²SCAN single point with independent-particle optics (10 atoms, 196 k-points, 1 k-point for the optics, 17 empty bands): 13 s on 4 vCPUs (AMD EPYC).", "Together these used 7.1 vCPU-minutes."]}}